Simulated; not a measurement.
{"material": "amorphous SiO₂/largely crystalline HfO₂ with an oxide layer of 75% Pb and 25% V", "family": "dipole layers between amorphous silica and largely crystalline hafnia", "design": {"dopant": "Pb", "codopant": "V", "share": 25}, "added_cations_1e14_per_cm2": {"Pb": 5.44, "V": 1.81}, "method": "Learned potentials made this structure. NEP89 quenched the two films, and PET-MAD relaxed them, and then, with every mass set to 25 u, melted the middle of the stack at 5000 K, held it at 3200 K for 4.5 ps, cooled it to 1400 K in 9 ps and then to 100 K, and relaxed it. r²SCAN at 500 eV (PAW, Γ point, dipole correction) then relaxed it for up to 12 steps, towards 0.12 eV/Å. Atoms tagged 0 stayed where the potentials put them, and those tagged 2 moved as one body. The undoped stacks' and crystalline oxides' values were calculated beforehand in the DFT code, with the same PAW files. A threshold shift is the vacuum step of a blank, which is the same stack with a layer of HfO₂, less this stack's.", "check_against_measurements": "This method missed its check: for six elements, differences between mean shifts were 0.32 V off, where 0.25 was allowed and predicting no change gives 0.44. That supports a large change's direction, and not its size. The other quantities are unchecked. No measured shift was compared for Pb. No measured shift was compared for V.", "limits": "There is no silicon channel, gate metal or fixed charge, and the layer was put at the interface by hand. The potentials have no explicit long-range electrostatics. PET-MAD's energies favour large dipoles more than r²SCAN's do, so it probably exaggerates differences between layers. The slab's free faces can set its gap. The melt's height is fixed by an assumed volume for each oxide, which the added thickness mostly repeats.", "note": "This is one small glass. Its step scatters from glass to glass by 0.6 to 1.2 V, depending on the layer, so only the mean of many is a prediction. A state's shares are as the DFT code divides it among the atoms, and another division would give other shares.", "zero_of_the_shifts": "The blank only adds HfO₂ to HfO₂, which should shift nothing, yet its vacuum step lies 0.26 ± 0.05 V from that of the stack with no layer, for an unknown cause. So the zero of these shifts is unsure by about that much, and those from the blank were mostly more negative than the measured ones.", "threshold_shift_of_all_cells_V": {"mean": -0.784, "standard_error": 0.07, "cells": 127, "mean_from_the_stack_with_no_layer": -0.523}, "r2SCAN": {"vacuum_step_hafnia_less_silica_eV": -0.087, "slab_gap_eV": 2.257, "highest_filled_state_shares": {"O": 0.77, "Si": 0.0, "Hf": 0.05, "V": 0.0, "Pb": 0.18}, "lowest_empty_state_shares": {"O": 0.28, "Si": 0.01, "Hf": 0.02, "V": 0.69, "Pb": 0.01}, "threshold_shift_V": -1.084, "largest_force_left_eV_per_angstrom": 0.132, "dopants": {"Pb": {"effective_coordination_number": 3.24, "oxygen_bond_angstrom": 2.318, "share_of_its_oxygens_on_Si": 0.17, "share_of_its_oxygens_on_Hf": 0.83}, "V": {"effective_coordination_number": 3.93, "oxygen_bond_angstrom": 1.729, "share_of_its_oxygens_on_Si": 0.12, "share_of_its_oxygens_on_Hf": 0.75}}, "Si_O_Si_bridges": 46, "oxygens_on_one_Si": 4, "O_O_bonds": 0}, "structure_from_the_learned_potentials": {"cell_angstrom": [10.5, 10.5, 30.0], "elements": "O O O O O Si Si O O O O O O O Si O O Si O O O Si Si Si Si O O Si O O O Si O Si O O O O O O O Si O O O Si O Si O O Si Si O O Si O Si O O Si Si O O O Si O Si O O Si O Si Hf Hf Hf Hf Hf O O O O Hf O O Hf O Hf Hf Hf O O O O Hf O Hf O O O O O O O O O O O O O O O Hf Hf O Hf O Hf O O O Hf O Hf O O O O Hf O Hf O Hf Hf Hf O O O O O O O O O Hf O O V O Pb O O O V O O Pb Pb Pb Pb O O O Pb", "tags": "1110111100111110000111101000101100000110110110000100000100101100011000012121212121222121221112221112222122112112122122121111221111112122122122111111111111111111111", "positions_angstrom": [[1.127, 3.342, 14.46], [2.17, 7.601, 10.625], [2.054, 4.924, 10.313], [6.349, 4.383, 5.942], [6.748, 9.109, 9.268], [4.476, 2.264, 13.491], [2.203, 6.167, 11.388], [6.985, 8.174, 11.701], [3.03, 7.819, 6.294], [0.044, 4.913, 8.672], [9.434, 8.584, 10.255], [7.821, 3.476, 12.238], [9.174, 3.385, 10.106], [6.171, 5.934, 12.495], [3.849, 0.617, 11.109], [4.617, 9.996, 6.462], [5.6, 1.878, 5.948], [1.66, 4.864, 8.728], [2.139, 3.711, 7.696], [1.073, 9.032, 18.66], [10.369, 4.02, 12.298], [6.48, 2.944, 11.548], [2.459, 8.848, 9.628], [7.954, 4.515, 6.206], [7.062, 6.597, 11.283], [3.749, 8.804, 8.643], [10.024, 2.492, 7.628], [2.183, 3.877, 6.075], [6.664, 2.4, 10.059], [4.959, 3.397, 8.021], [4.032, 1.869, 10.087], [9.018, 4.266, 11.472], [3.728, 3.622, 5.645], [8.817, 10.15, 6.342], [9.662, 0.844, 5.61], [1.021, 2.878, 5.48], [1.15, 9.013, 8.64], [5.887, 1.964, 12.693], [6.555, 6.579, 9.706], [2.187, 6.271, 8.133], [9.459, 5.148, 14.516], [4.837, 5.016, 12.355], [5.723, 0.973, 8.42], [1.226, 6.158, 12.694], [2.653, 10.145, 10.611], [6.803, 7.678, 8.493], [1.872, 5.429, 5.667], [10.202, 9.527, 9.124], [5.679, 7.827, 7.324], [5.18, 10.17, 11.21], [5.149, 3.364, 6.393], [10.038, 2.383, 6.0], [9.385, 9.998, 7.843], [8.171, 4.303, 7.821], [5.798, 0.552, 6.838], [5.33, 4.05, 11.152], [9.48, 3.697, 8.569], [8.848, 3.365, 5.46], [10.285, 0.269, 10.254], [4.233, 8.568, 7.129], [6.607, 9.509, 10.825], [1.214, 5.762, 15.35], [7.244, 10.468, 6.459], [8.555, 5.945, 5.689], [9.135, 7.288, 6.409], [3.686, 6.058, 12.012], [5.302, 2.3, 9.166], [8.223, 7.359, 7.768], [0.26, 7.228, 6.586], [1.817, 6.752, 6.622], [8.934, 8.699, 5.607], [9.327, 9.897, 11.298], [0.946, 1.371, 24.104], [5.302, 4.886, 20.353], [3.54, 3.121, 23.019], [10.369, 8.456, 20.413], [8.788, 6.621, 22.996], [3.8, 3.1, 20.872], [2.424, 4.87, 22.724], [6.274, 10.145, 20.27], [7.669, 4.872, 22.711], [2.881, 3.066, 18.96], [4.911, 3.125, 24.493], [7.353, 10.115, 24.529], [6.205, 1.369, 24.115], [1.422, 4.323, 19.373], [3.541, 6.623, 23.016], [7.823, 6.748, 19.138], [8.786, 10.121, 22.995], [2.097, 3.118, 24.54], [6.398, 8.126, 18.311], [9.915, 3.752, 16.837], [9.929, 0.988, 18.126], [6.206, 4.871, 24.113], [10.155, 3.12, 24.471], [0.95, 4.868, 24.106], [3.825, 10.156, 21.008], [5.86, 8.281, 15.598], [9.673, 1.536, 14.801], [4.95, 1.377, 22.534], [4.951, 8.371, 22.532], [7.354, 6.621, 24.527], [2.096, 6.621, 24.533], [2.207, 2.35, 17.067], [7.67, 8.37, 22.708], [10.198, 1.374, 22.514], [6.908, 4.974, 18.945], [3.77, 8.704, 18.943], [10.198, 8.375, 22.516], [1.584, 1.606, 19.674], [4.05, 1.226, 18.841], [6.207, 8.368, 24.111], [10.433, 5.09, 20.359], [7.354, 3.122, 24.529], [0.949, 8.372, 24.104], [3.877, 6.536, 20.781], [3.539, 10.124, 23.016], [4.91, 10.124, 24.488], [0.979, 10.443, 16.124], [2.095, 10.122, 24.537], [2.51, 10.238, 19.517], [4.182, 4.602, 18.726], [5.253, 1.296, 20.507], [9.071, 10.164, 20.867], [10.156, 6.622, 24.47], [4.91, 6.622, 24.492], [8.997, 6.67, 20.876], [5.191, 8.462, 20.339], [9.112, 8.383, 18.79], [9.81, 5.734, 16.532], [8.194, 9.517, 16.349], [10.266, 1.2, 20.392], [8.787, 3.122, 22.996], [10.116, 9.483, 17.32], [2.422, 1.373, 22.721], [10.198, 4.869, 22.518], [6.352, 6.788, 20.546], [2.425, 8.375, 22.723], [4.948, 4.876, 22.533], [3.434, 1.342, 12.541], [10.154, 10.127, 24.47], [7.669, 1.37, 22.718], [1.03, 6.791, 20.443], [0.283, 2.017, 16.488], [4.307, 3.921, 13.455], [4.48, 1.745, 14.97], [0.528, 4.86, 13.96], [8.504, 5.807, 11.29], [2.662, 6.595, 18.8], [9.4, 3.104, 20.595], [10.464, 7.748, 16.26], [7.802, 0.026, 11.257], [7.032, 8.192, 16.688], [1.092, 10.037, 20.93], [7.946, 6.654, 16.736], [7.803, 3.014, 18.658], [3.453, 0.524, 16.436], [0.508, 1.717, 12.922], [8.013, 0.197, 14.279], [6.349, 2.944, 20.39], [9.563, 5.626, 18.589], [9.776, 9.863, 12.829], [1.501, 7.96, 14.737]]}, "structure_after_r2SCAN": {"cell_angstrom": [10.5, 10.5, 30.0], "elements": "O O O O O Si Si O O O O O O O Si O O Si O O O Si Si Si Si O O Si O O O Si O Si O O O O O O O Si O O O Si O Si O O Si Si O O Si O Si O O Si Si O O O Si O Si O O Si O Si Hf Hf Hf Hf Hf O O O O Hf O O Hf O Hf Hf Hf O O O O Hf O Hf O O O O O O O O O O O O O O O Hf Hf O Hf O Hf O O O Hf O Hf O O O O Hf O Hf O Hf Hf Hf O O O O O O O O O Hf O O V O Pb O O O V O O Pb Pb Pb Pb O O O Pb", "tags": "1110111100111110000111101000101100000110110110000100000100101100011000012121212121222121221112221112222122112112122122121111221111112122122122111111111111111111111", "positions_angstrom": [[1.199, 3.511, 14.364], [2.218, 7.616, 10.577], [2.111, 4.919, 10.286], [6.349, 4.383, 5.942], [6.778, 9.117, 9.258], [4.575, 2.285, 13.447], [2.261, 6.189, 11.328], [6.994, 8.185, 11.687], [3.03, 7.819, 6.294], [0.044, 4.913, 8.672], [9.452, 8.572, 10.251], [7.84, 3.535, 12.204], [9.179, 3.379, 10.097], [6.206, 5.949, 12.498], [3.883, 0.624, 11.123], [4.617, 9.996, 6.462], [5.6, 1.878, 5.948], [1.66, 4.864, 8.728], [2.139, 3.711, 7.696], [1.197, 9.455, 18.368], [10.397, 4.124, 12.227], [6.523, 3.014, 11.471], [2.467, 8.882, 9.622], [7.954, 4.515, 6.206], [7.065, 6.615, 11.268], [3.749, 8.804, 8.643], [10.024, 2.492, 7.628], [2.183, 3.877, 6.075], [6.701, 2.449, 9.991], [4.959, 3.397, 8.021], [4.059, 1.884, 10.105], [9.041, 4.321, 11.438], [3.728, 3.622, 5.645], [8.817, 10.15, 6.342], [9.662, 0.844, 5.61], [1.021, 2.878, 5.48], [1.15, 9.013, 8.64], [5.927, 1.994, 12.566], [6.516, 6.593, 9.698], [2.187, 6.271, 8.133], [9.529, 5.511, 14.319], [4.873, 5.041, 12.324], [5.723, 0.973, 8.42], [1.248, 6.232, 12.574], [2.676, 10.168, 10.612], [6.803, 7.678, 8.493], [1.872, 5.429, 5.667], [10.202, 9.527, 9.124], [5.679, 7.827, 7.324], [5.212, 10.178, 11.189], [5.149, 3.364, 6.393], [10.038, 2.383, 6.0], [9.385, 9.998, 7.843], [8.171, 4.303, 7.821], [5.798, 0.552, 6.838], [5.369, 4.114, 11.086], [9.48, 3.697, 8.569], [8.848, 3.365, 5.46], [10.304, 0.257, 10.253], [4.233, 8.568, 7.129], [6.642, 9.521, 10.82], [1.257, 5.948, 15.287], [7.244, 10.468, 6.459], [8.555, 5.945, 5.689], [9.135, 7.288, 6.409], [3.731, 6.076, 11.964], [5.311, 2.305, 9.161], [8.223, 7.359, 7.768], [0.26, 7.228, 6.586], [1.817, 6.752, 6.622], [8.934, 8.699, 5.607], [9.368, 9.874, 11.31], [1.116, 1.754, 23.838], [5.43, 5.253, 20.084], [3.711, 3.504, 22.753], [10.517, 8.827, 20.155], [8.959, 7.004, 22.73], [3.941, 3.475, 20.583], [2.594, 5.253, 22.457], [6.418, 10.532, 19.996], [7.839, 5.255, 22.445], [3.014, 3.432, 18.676], [5.082, 3.508, 24.226], [7.524, 10.498, 24.263], [6.376, 1.752, 23.849], [1.554, 4.695, 19.067], [3.712, 7.006, 22.75], [7.94, 7.116, 18.923], [8.957, 10.504, 22.729], [2.268, 3.502, 24.274], [6.492, 8.498, 18.112], [9.955, 4.102, 16.61], [10.093, 1.332, 17.824], [6.376, 5.254, 23.846], [10.326, 3.504, 24.205], [1.12, 5.252, 23.84], [3.984, 10.548, 20.744], [5.918, 8.715, 15.401], [9.585, 1.876, 14.603], [5.121, 1.76, 22.268], [5.121, 8.754, 22.266], [7.525, 7.004, 24.261], [2.267, 7.004, 24.267], [2.284, 2.605, 16.832], [7.84, 8.753, 22.442], [10.368, 1.757, 22.248], [7.032, 5.352, 18.689], [3.886, 9.084, 18.703], [10.369, 8.758, 22.25], [1.732, 1.994, 19.458], [4.194, 1.591, 18.555], [6.378, 8.752, 23.845], [10.598, 5.47, 20.097], [7.524, 3.505, 24.263], [1.12, 8.755, 23.837], [4.029, 6.909, 20.49], [3.709, 10.507, 22.749], [5.08, 10.507, 24.221], [0.98, 10.724, 15.637], [2.266, 10.505, 24.27], [2.645, 10.625, 19.287], [4.324, 4.954, 18.442], [5.406, 1.68, 20.24], [9.234, 10.539, 20.587], [10.327, 7.005, 24.204], [5.08, 7.006, 24.226], [9.163, 7.052, 20.613], [5.333, 8.844, 20.089], [9.238, 8.735, 18.525], [9.87, 6.139, 16.314], [8.239, 9.9, 16.178], [10.415, 1.585, 20.146], [8.957, 3.505, 22.73], [10.2, 9.842, 17.091], [2.593, 1.756, 22.455], [10.368, 5.252, 22.252], [6.503, 7.166, 20.336], [2.595, 8.758, 22.456], [5.119, 5.259, 22.267], [3.5, 1.331, 12.571], [10.324, 10.51, 24.203], [7.84, 1.754, 22.452], [1.19, 7.176, 20.146], [0.352, 2.437, 16.191], [4.358, 3.925, 13.4], [4.781, 1.782, 14.92], [0.639, 5.143, 13.928], [8.505, 5.844, 11.211], [2.822, 6.978, 18.493], [9.553, 3.491, 20.328], [10.466, 8.128, 15.939], [7.85, 0.021, 11.263], [7.092, 8.564, 16.485], [1.244, 10.4, 20.685], [7.996, 7.035, 16.498], [7.957, 3.4, 18.392], [3.511, 0.717, 16.31], [0.515, 2.006, 12.818], [7.887, 0.565, 14.204], [6.503, 3.326, 20.148], [9.676, 5.99, 18.345], [9.797, 9.788, 12.844], [1.128, 8.896, 14.217]]}, "run_times": ["melt and quench of 2 cells with the learned potential PET-MAD, 64 runs (163 atoms): 3,244 to 5,828 s each on 4 vCPUs (AMD EPYC, Intel Xeon).", "r²SCAN relaxation, 127 runs (163 atoms): 108 to 819 s each on 16 vCPUs (AMD EPYC, Intel Xeon).", "HSE06 single point, 4 runs (163 atoms): 756 to 891 s each on 16 vCPUs (AMD EPYC)."]}